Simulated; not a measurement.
{"formula": "Zr3Fe8Sn", "space_group": "R3m", "property": "magnetic ground state among collinear orders", "method": {"name": "r²SCAN", "program": "dft", "known_error": "On metals of V to Ni other than oxides and halides in our tests, it told rightly whether a magnet has a net moment or is an antiferromagnet in 82 of 96, made strong magnets' net moments 14% too large on average, and gave moments to 13 of 22 that have no magnetic order. Its competing phases and elements may have used any of our builds. Put on one zero, their energies agreed within 0.13 meV per atom in nine of ten, but about one magnetic run in fifty ended in another state."}, "notes": ["The moments are spins alone, and a site's is that within a sphere whose radius is about 0.4 of its atom's shortest bond.", "A label such as Zr1 counts that element's sites, in the structure's order.", "The values with spin–orbit coupling rest on a further run, with no atom moved and the spins started along c. All the others leave it out.", "Moments that are too large can reverse the polarisation's sign, as they do in iron.", "r²SCAN puts the magnetic metals Cr, Fe and Co too low in energy beside many of their compounds, so one that has been made can seem unstable, most of all where that element is among its competing phases.", "In our tests r²SCAN made most magnetic metals' net moments too large, a few by over half. A weak moment can be several times too large, and even a large one may not be real."], "caution": "Some of these results are doubtful; see the notes after them.", "structure": {"cell": {"a": 5.005, "c": 24.569}, "sites": [["Zr", "3a", 0, 0, 0], ["Zr", "3a", 0, 0, 0.1263], ["Zr", "3a", 0, 0, 0.503], ["Fe", "3a", 0, 0, 0.3137], ["Fe", "3a", 0, 0, 0.8135], ["Fe", "9b", 0.1663, 0.8337, 0.3974], ["Fe", "9b", 0.1675, 0.8325, 0.8963], ["Sn", "3a", 0, 0, 0.6269]], "relaxed_in": "r²SCAN", "starting_structure": "a calculated one from the Alexandria database"}, "values": {"magnetic_order": "ferrimagnetic", "kind_of_order_is_decided_in_this_method": true, "net_moment_μB_per_formula_unit": 16.0, "magnetisation_T": 1.05, "site_moments_μB": {"Zr1": -0.73, "Zr2": -0.73, "Zr3": -0.65, "Fe1": 2.59, "Fe2": 2.54, "Fe3": 2.55, "Fe4": 2.59}, "spin_polarisation_at_fermi_level_percent": -21, "with_spin_orbit": {"sizes_of_spin_moments_μB": {"Zr": 0.7, "Fe": 2.56}, "net_spin_moment_μB_per_formula_unit": 15.99}, "without_it_on_the_same_k_points": {"sizes_of_spin_moments_μB": {"Zr": 0.7, "Fe": 2.56}, "net_spin_moment_μB_per_formula_unit": 16.0}, "list_of_orders": [{"order": "parallel spins on Fe1, Fe2, Fe3 and Fe4 with Zr1, Zr2 and Zr3 opposed", "energy_meV_per_magnetic_atom": 0}, {"order": "spins opposed in none of the Fe2–Fe3 pairs at 2.50 Å, none of the Fe2–Fe4 pairs at 2.50 Å, none of the Fe1–Fe3 pairs at 2.51 Å and all of the Fe1–Fe4 pairs at 2.52 Å", "energy_meV_per_magnetic_atom": 41}, {"order": "spins opposed in none of the Fe2–Fe3 pairs at 2.50 Å, none of the Fe2–Fe4 pairs at 2.50 Å, all of the Fe1–Fe3 pairs at 2.51 Å and none of the Fe1–Fe4 pairs at 2.52 Å", "energy_meV_per_magnetic_atom": 71}]}, "ground_state": {"method": "r²SCAN", "program": "dft", "energy_above_hull_meV_per_atom": 36}, "notes_on_the_results": {"notes": ["By their coarse meshes of k-points, the list's energies can be several meV off.", "The polarisation is averaged over about 0.1 eV, and is negative since it favours the minority spin.", "This is the lowest state found from 21 collinear starts. The list's distances and energies, per Fe, are from rougher runs with fewer k-points, on the structure relaxed from parallel spins. With the two compared states relaxed and with the full k-points, the best other state whose large spins aren't parallel lies 34 meV per Fe higher. The best other state turns over less often than the simplest orders do, as with two layers up and two down, or unevenly, as with one spin in four. Against parallel spins, the lowest of the simplest lies at +106 meV per Fe with the full k-points. The list leaves out further states, from +90 up."]}}